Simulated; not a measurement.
{"formula": "AuI7", "space_group": "P-1", "property": "electric field gradients and quadrupole couplings", "method": {"name": "r²SCAN+rVV10", "program": "dft", "known_error": "These runs use's own PAW data, which differ from the ground state's."}, "notes": ["The gradients are for atoms at rest. Vzz is the tensor's principal value of largest size. A coupling is the size of eQVzz/h, for the isotope's tabulated quadrupole moment Q (Stone, IAEA, INDC(NDS)-0833, 2021). A site's number counts its element's sites in the structure's order.", "Spin–orbit coupling is left out, which can move the gradients at and beside Au and I. In our tests it moved some heavy elements' by next to nothing, and Bi's in Bi₂Se₃ by over half."], "caution": "Some of these results are doubtful; see the notes after them.", "values": {"sites": {"Au": {"Vzz_1e21_V_per_m2": 9.75, "asymmetry": 0.97, "Vzz_axis": "at 88° to its shortest bond (to I)", "isotope": "197Au", "quadrupole_coupling_size_MHz": 129, "highest_NQR_line_MHz": 73.9}, "I1": {"Vzz_1e21_V_per_m2": 145, "asymmetry": 0.04, "isotope": "127I", "quadrupole_coupling_size_MHz": 2419, "highest_NQR_line_MHz": 725}, "I2": {"Vzz_1e21_V_per_m2": 78.8, "asymmetry": 0.41, "isotope": "127I", "quadrupole_coupling_size_MHz": 1310, "highest_NQR_line_MHz": 381}, "I3": {"Vzz_1e21_V_per_m2": -78.9, "asymmetry": 0.78, "isotope": "127I", "quadrupole_coupling_size_MHz": 1313, "highest_NQR_line_MHz": 360}, "I4": {"Vzz_1e21_V_per_m2": 119, "asymmetry": 0.14, "isotope": "127I", "quadrupole_coupling_size_MHz": 1974, "highest_NQR_line_MHz": 590}}}, "structure": {"cell": {"a": 6.098, "b": 6.225, "c": 8.728, "alpha": 96.63, "beta": 90.51, "gamma": 99.84}, "sites": [["Au", "1a", 0, 0, 0], ["I", "1e", 0.5, 0.5, 0], ["I", "2i", 0.1798, 0.8705, 0.7395], ["I", "2i", 0.1846, 0.7436, 0.1694], ["I", "2i", 0.2985, 0.378, 0.4406]], "relaxed_in": "r²SCAN+rVV10", "starting_structure": "a guess, made by putting other elements into another crystal's structure, and relaxing or resizing it with learned potentials"}, "ground_state": {"method": "r²SCAN+rVV10", "program": "dft", "energy_above_hull_meV_per_atom": null, "magnetic_order": "none"}, "notes_on_the_results": {"notes": ["By Löwdin's projections in the DFT code, Au's d orbitals hold 9.53 electrons, and dxy + dx²−y² − (dxz + dyz)/2 − dz² is −0.37, with z along the axis of Vzz. These counts move charge from anions to cations, so they compare only between sites with like neighbours, and to about 0.03 electron. A positive imbalance makes Vzz more positive, but uneven p orbitals, which aren't counted, often outweigh it.", "The gradient at Au is less sure than the known error says. Those of linear gold(I) were 11 to 38% too small, and those of square-planar gold(III) up to 1.9 mm/s off, most of all where the measured one is near zero.", "Where the asymmetry is near 1, Vzz's sign and axis say little.", "The remaining notes are on the crystal's structure and ground state.", "The crystal's relaxation moved far from the starting structure.", "The crystal's relaxation began in space group P1 with 8 atoms in the primitive cell, and ended within 0.03 Å of the higher symmetry of space group P-1.", "In our tests on compounds of Rh, Ir, Pd, Pt or Au with oxygen or a halogen, so narrow a gap in r²SCAN+rVV10 was typically 45 to 65% narrower than HSE06's, which may itself be too wide.", "We don't give the energy above the hull, which is in doubt."]}, "run_times": {"this_property": ["r²SCAN+rVV10 single point with electric field gradients (8 atoms, 120 k-points): 44 s on 4 vCPUs (Intel Xeon).", "r²SCAN+rVV10 single point (8 atoms, 120 k-points): 36 s on 16 vCPUs (Intel Xeon).", "Together these used 13 vCPU-minutes."]}}